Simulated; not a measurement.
{"formula": "Ca(HSeO3)2·H2O", "space_group": "P-1", "property": "Seebeck coefficient against doping and temperature", "of": {"carriers": "electrons"}, "method": {"name": "Boltzmann equation at a constant relaxation time, on r²SCAN's bands with spin–orbit coupling", "program": "The DFT code and BoltzTraP2 26.3.1", "known_error": "In our only tests with gaps over 1 eV in r²SCAN, on three oxides and TiCoSb, whose gaps reach 2.2 eV, it fell short of all 14 measured coefficients, typically by a third."}, "notes": ["BoltzTraP2 interpolated the bands from 182 k-points that symmetry leaves distinct, and misses further points near the edges by about 1 meV.", "Each mass is that of one parabolic band with as many electrons and the same conductivity or Seebeck coefficient.", "The values without an axis are for grains of all orientations side by side. In so low a symmetry the axes are the conductivity's principal ones, which are found anew at each doping and temperature.", "While one sign of carrier conducts, the coefficient depends on how the relaxation time changes with energy, and not on its length. The second set of values has scattering in proportion to the density of states, which in doped crystals missed measurements by more, nearly always falling short, and sometimes had the wrong sign.", "The highest power factor is sought among the dopings of 10¹⁷ to 10²¹ per cm³ that give the coefficient the carriers' own sign, and leave the Fermi level within 0.5 eV of the gap.", "Doping only moves the Fermi level in the static crystal's bands, which is crude at 10²¹ per cm³. Phonon drag and polarons are left out, and whether the crystal can be so doped or so heated isn't calculated.", "The remaining notes are on the crystal's structure and ground state.", "The gap in r²SCAN is typically 20 to 30% too narrow, by our tests."], "values": {"net_doping_per_cm3": [1e+18, 1e+19, 1e+20, 1e+21], "seebeck_coefficient_microvolt_per_K": {"300 K": [-596, -398, -205, -57], "600 K": [-672, -473, -277, -92], "900 K": [-709, -510, -312, -117]}, "seebeck_coefficient_with_scattering_by_density_of_states_microvolt_per_K": {"300 K": [-557, -359, -167, -17], "600 K": [-627, -428, -232, -47], "900 K": [-667, -468, -270, -76]}, "seebeck_coefficient_by_axis_microvolt_per_K": {"best conducting": {"300 K": [-594, -396, -204, -56], "600 K": [-669, -470, -274, -94], "900 K": [-708, -510, -312, -121]}, "second": {"300 K": [-593, -396, -203, -57], "600 K": [-672, -474, -278, -89], "900 K": [-708, -509, -311, -111]}, "third": {"300 K": [-614, -416, -220, -55], "600 K": [-680, -482, -284, -89], "900 K": [-714, -516, -318, -122]}}, "conductivity_over_relaxation_time_1e18_per_ohm_m_s": {"300 K": [0.016, 0.16, 1.6, 13], "600 K": [0.014, 0.14, 1.3, 10], "900 K": [0.01, 0.1, 1.0, 8.1]}, "conductivity_over_relaxation_time_by_axis_1e18_per_ohm_m_s": {"best conducting": {"300 K": [0.023, 0.23, 2.3, 18], "600 K": [0.019, 0.19, 1.9, 15], "900 K": [0.015, 0.15, 1.4, 11]}, "second": {"300 K": [0.021, 0.2, 2.0, 16], "600 K": [0.017, 0.17, 1.7, 13], "900 K": [0.013, 0.13, 1.3, 9.9]}, "third": {"300 K": [0.0051, 0.051, 0.53, 4.7], "600 K": [0.0048, 0.048, 0.47, 3.8], "900 K": [0.0038, 0.038, 0.37, 2.9]}}, "fermi_level_above_the_conduction_band_bottom_eV": {"300 K": [-0.12, -0.06, 0.01, 0.14], "600 K": [-0.29, -0.17, -0.05, 0.12], "900 K": [-0.49, -0.31, -0.13, 0.08]}, "conductivity_mass_in_electron_masses": {"300 K": [1.7, 1.7, 1.8, 2.2], "600 K": [2.1, 2.1, 2.1, 2.7], "900 K": [2.7, 2.7, 2.8, 3.5]}, "seebeck_mass_in_electron_masses": {"300 K": [2.2, 2.2, 2.2, 1.9], "600 K": [2.0, 2.0, 2.0, 1.6], "900 K": [1.8, 1.8, 1.7, 1.5]}, "highest_power_factor_over_relaxation_time_1e10_W_per_m_K2_s": {"300 K": 7.2, "600 K": 13, "900 K": 14}, "doping_at_that_power_factor_per_cm3": {"300 K": 2e+20, "600 K": 3e+20, "900 K": 4e+20}, "seebeck_coefficient_at_that_power_factor_microvolt_per_K": {"300 K": -155, "600 K": -175, "900 K": -191}, "gap_of_these_bands_eV": 4.8}, "structure": {"cell": {"a": 6.736, "b": 6.946, "c": 7.387, "alpha": 71.78, "beta": 89.44, "gamma": 88.43}, "sites": [["Ca", "2i", 0.1213, 0.2724, 0.4255], ["H", "2i", 0.0139, 0.0438, 0.1546], ["H", "2i", 0.2937, 0.7116, 0.0133], ["H", "2i", 0.3266, 0.9308, 0.8831], ["H", "2i", 0.4658, 0.7404, 0.763], ["Se", "2i", 0.1364, 0.3204, 0.9001], ["Se", "2i", 0.3438, 0.7529, 0.4617], ["O", "2i", 0.0938, 0.579, 0.1493], ["O", "2i", 0.1076, 0.1573, 0.1414], ["O", "2i", 0.1442, 0.1429, 0.7859], ["O", "2i", 0.1904, 0.9155, 0.5214], ["O", "2i", 0.2079, 0.5442, 0.543], ["O", "2i", 0.3953, 0.7989, 0.9346], ["O", "2i", 0.4731, 0.2894, 0.3549]], "relaxed_in": "r²SCAN", "starting_structure": "a calculated one from the Materials Project"}, "ground_state": {"method": "r²SCAN", "program": "dft", "energy_above_hull_meV_per_atom": 0, "magnetic_order": "none"}, "notes_on_the_results": {"notes": ["The bands have a gap of 4.80 eV, against a gap of 4.80 eV without spin–orbit coupling.", "Within 0.3 eV of their bottom, the conduction bands have minima at the zone-boundary point k = (0.5, 0, 0.5) (one valley). Here k is in the reciprocal axes of the conventional cell. Valleys with a barrier of under 15 meV between them count as one."]}, "run_times": {"this_property": ["r²SCAN+SOC single point with band energies, 2 runs (28 atoms, 36 k-points): 69 s (bands at 61 k-points) and 2.8 min (bands at 161 k-points) on 16 vCPUs.", "BoltzTraP2, band interpolation and Boltzmann transport (28 atoms, 16 bands, 182 irreducible k-points): 5 s on 4 vCPUs (AMD EPYC).", "BoltzTraP2, band interpolation and search for valleys (28 atoms, 16 bands, 182 irreducible k-points): 2 s on 4 vCPUs (AMD EPYC).", "Together these used 64 vCPU-minutes."]}}